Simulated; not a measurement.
{"formula": "Na2U2O7", "space_group": "C2/m", "property": "electric field gradients and quadrupole couplings", "method": {"name": "r²SCAN", "program": "dft", "known_error": "In our tests on 74 crystals, 83 quadrupole couplings of various elements lay typically 10% from the measured ones, and within 25% four times in five, though small ones can be far off."}, "notes": ["The gradients are for atoms at rest. Vzz is the tensor's principal value of largest size. A coupling is the size of eQVzz/h, for the isotope's tabulated quadrupole moment Q (Stone, IAEA, INDC(NDS)-0833, 2021). A site's number counts its element's sites in the structure's order. The gradients are calculated with harder PAW data than usual, which can change the gradients at elements other than U by about a tenth.", "Spin–orbit coupling is left out, which can move the gradients at and beside U. In our tests it moved some heavy elements' by next to nothing, and Bi's in Bi₂Se₃ by over half.", "The remaining notes are on the crystal's structure and ground state.", "Where empty 5f levels set the gap, that in r²SCAN can be far narrower than a hybrid functional's, and we haven't tested it against measurement.", "With spin–orbit coupling a gap in r²SCAN is usually too narrow, so it needn't be nearer the real one than the gap without."], "caution": "Some of these results are doubtful; see the notes after them.", "structure": {"cell": {"a": 12.808, "b": 7.806, "c": 6.902, "beta": 111.59}, "sites": [["Na", "2a", 0, 0, 0], ["Na", "2b", 0, 0.5, 0], ["Na", "4h", 0, 0.2452, 0.5], ["U", "4e", 0.25, 0.25, 0], ["U", "4i", 0.2593, 0, 0.5426], ["O", "4i", 0.1053, 0, 0.4487], ["O", "4i", 0.2889, 0, 0.8987], ["O", "4i", 0.4148, 0, 0.6324], ["O", "8j", 0.0954, 0.21, 0.8904], ["O", "8j", 0.243, 0.2957, 0.6809]], "relaxed_in": "r²SCAN", "starting_structure": "a calculated one from the Materials Project"}, "values": {"sites": {"Na1": {"Vzz_1e21_V_per_m2": 2.21, "asymmetry": 0.05, "isotope": "23Na", "quadrupole_coupling_size_MHz": 5.56, "highest_NQR_line_MHz": 2.78}, "Na2": {"Vzz_1e21_V_per_m2": -1.14, "asymmetry": 0.73, "isotope": "23Na", "quadrupole_coupling_size_MHz": 2.86, "highest_NQR_line_MHz": 1.55}, "Na3": {"Vzz_1e21_V_per_m2": 0.5, "asymmetry": 0.09, "isotope": "23Na", "quadrupole_coupling_size_MHz": 1.26, "highest_NQR_line_MHz": 0.631}, "U1": {"Vzz_1e21_V_per_m2": -88.8, "asymmetry": 0.48, "Vzz_axis": "at 89° to its shortest bond (to O)"}, "U2": {"Vzz_1e21_V_per_m2": 66.5, "asymmetry": 0.27, "Vzz_axis": "towards a neighbouring O"}, "O1": {"Vzz_1e21_V_per_m2": 1.29, "asymmetry": 0.15, "isotope": "17O", "quadrupole_coupling_size_MHz": 0.801, "highest_NQR_line_MHz": 0.239}, "O2": {"Vzz_1e21_V_per_m2": -3.81, "asymmetry": 0.48, "isotope": "17O", "quadrupole_coupling_size_MHz": 2.36, "highest_NQR_line_MHz": 0.679}, "O3": {"Vzz_1e21_V_per_m2": 1.5, "asymmetry": 0.28, "isotope": "17O", "quadrupole_coupling_size_MHz": 0.931, "highest_NQR_line_MHz": 0.275}, "O4": {"Vzz_1e21_V_per_m2": -1.45, "asymmetry": 0.92, "isotope": "17O", "quadrupole_coupling_size_MHz": 0.896, "highest_NQR_line_MHz": 0.24}, "O5": {"Vzz_1e21_V_per_m2": -4.28, "asymmetry": 0.56, "isotope": "17O", "quadrupole_coupling_size_MHz": 2.65, "highest_NQR_line_MHz": 0.754}}}, "ground_state": {"method": "r²SCAN", "program": "dft", "energy_above_hull_meV_per_atom": 0, "magnetic_order": "none"}, "notes_on_the_results": {"notes": ["Where the asymmetry is near 1, Vzz's sign and axis say little.", "The remaining notes are on the crystal's structure and ground state.", "The crystal's relaxation began in space group P2_1/c with 44 atoms in the primitive cell, and ended within 0.03 Å of the higher symmetry of space group C2/m."]}, "run_times": {"this_property": ["r²SCAN single point with electric field gradients (22 atoms, 135 k-points, 800 eV cutoff): 86 s on 16 vCPUs (Intel Xeon)."]}}